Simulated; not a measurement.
{"formula": "FeN2Se2", "space_group": "C2/m", "property": "relaxed structure and formation energy", "method": {"name": "r²SCAN+rVV10", "program": "dft", "known_error": "On layered crystals in our tests, it missed measured formation enthalpies by 0.08 eV per atom and volumes by 1.9% on average. Its competing phases and elements may have used any of our builds. Put on one zero, their energies agreed within 0.13 meV per atom in nine of ten, but about one magnetic run in fifty ended in another state."}, "notes": ["A learned potential took the relaxation's first steps, and DFT finished it. No distortion of lower symmetry was looked for, except any that an order of spins or orbitals brings, so the crystal may be unstable against one.", "The hull is built from a list of measured and predicted phases of these elements, in the same method. Most of those were relaxed by a learned potential and then loosely by DFT, which in a few left the potential's cell as it was.", "In our tests the cohesive energies of 22 transition metals missed by 0.4 eV per atom on average, and a compound carries its elements' errors in proportion.", "The states at the Fermi level are averaged over about 0.1 eV.", "Our list of phases has no other structure of this formula, so none was compared.", "r²SCAN+rVV10 can give a metal moments that are too large, or that the real one lacks, and can choose the wrong order."], "caution": "Some of these results are doubtful; see the notes after them.", "values": {"formation_energy_eV_per_atom": -0.148, "energy_above_hull_meV_per_atom": 75, "cohesive_energy_eV_per_atom": 4.13, "band_gap_eV": 0.0, "states_at_fermi_level_per_eV_per_atom": 0.16, "unenhanced_sommerfeld_coefficient_mJ_per_K2_per_mol_of_atoms": 0.37, "density_g_per_cm3": 4.05, "volume_Å3_per_atom": 19.84, "magnetic_order": "ferromagnetic", "kind_of_order_is_decided_in_this_method": false, "net_moment_μB_per_formula_unit": 1.8, "dimensions_of_bonding": 2, "is_polar": false, "nearest_neighbours_Å": {"N–N": 1.09, "Fe–Se": 2.41}, "neighbours": {"Fe": "6 Se (4 at 2.41 and 2 at 2.42 Å) [FeSe₆ octahedron]", "N": "1 N at 1.09 Å", "Se": "3 Fe (2 at 2.41 and 1 at 2.42 Å)"}, "shortest_distances_of_other_pairs_Å": {"Fe–Fe": 3.35}, "lowest_mixture_of_other_formulas": [{"formula": "FeSe2", "space_group": "Pnnm", "share_of_atoms": 0.6, "formation_energy_eV_per_atom": -0.341, "structure_is_from": "the Materials Project"}, {"formula": "N2", "space_group": "P4_2/mnm", "share_of_atoms": 0.4, "formation_energy_eV_per_atom": -0.047, "structure_is_from": "the Materials Project"}], "energy_above_that_mixture_meV_per_atom": 75}, "structure": {"cell": {"a": 6.001, "b": 3.35, "c": 9.908, "beta": 95.04}, "sites": [["Fe", "2a", 0, 0, 0], ["N", "4i", -0.038, 0, 0.5482], ["Se", "4i", 0.3094, 0, 0.8588]], "relaxed_in": "r²SCAN+rVV10", "before_relaxation": {"source": "a calculated one from the Alexandria database", "space_group": "C2/m", "cell": {"a": 5.891, "b": 3.397, "c": 11.526, "beta": 91.05}, "sites": [["Fe", "2a", 0, 0, 0], ["N", "4i", 0.0093, 0, 0.5482], ["Se", "4i", 0.3288, 0, 0.8776]]}}, "notes_on_the_results": {"notes": ["Through its 6 Se, Fe shares edges with 6 Fe. That count leaves out N.", "The strongest bonds, judged by their lengths, form layers and separate N₂ groups, and the shortest contact between those is N–N at 3.13 Å. That joins two of one kind of part, and not parts of different kinds.", "The formation energy is relative to ferromagnetic bcc Fe, N₂ molecules and trigonal Se.", "The magnetic order is undecided, since the lowest states are too close to rank with confidence.", "Its electrons could fill whole bands, but these overlap the next by at least 1.10 eV."]}, "run_times": {"relaxation_and_ground_state": ["The learned potential PET-OMat, first guess at the structure, which DFT may not use (5 atoms): 9 s on 4 vCPUs (AMD EPYC).", "r²SCAN+rVV10 single point, 2 runs (5 atoms): 11 s (484 k-points, light settings) and 13 s (98 k-points, spin-polarised) on 4 vCPUs (AMD EPYC).", "r²SCAN+rVV10 single point, 26 runs (spin-polarised, light settings): from 4 s (10 atoms, 192 k-points) to 32 s (20 atoms, 144 k-points) on 16 vCPUs, summing to 6.0 min.", "r²SCAN+rVV10 relaxation, 21 runs (spin-polarised): from 19 s (5 atoms, 384 k-points, 7 steps) to 72 s (20 atoms, 96 k-points, 8 steps) on 16 vCPUs, summing to 13 min.", "r²SCAN+rVV10 single point (5 atoms, 384 k-points, spin-polarised, light settings): 18 s on 16 vCPUs (AMD EPYC).", "r²SCAN+rVV10 single point with band energies (5 atoms, 1,024 k-points, bands at 614 k-points, spin-polarised): 22 s on 16 vCPUs (AMD EPYC).", "Together these used 5.2 vCPU-hours."]}}